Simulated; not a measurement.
{"formula": "RbSrMgI5", "space_group": "C2/c", "property": "relaxed structure and formation energy", "method": {"name": "r²SCAN+rVV10", "program": "our DFT code"}, "notes": ["A learned potential took the relaxation's first steps, and DFT finished it. No distortion of lower symmetry was looked for, except any that an order of spins or orbitals brings, so the crystal may be unstable against one.", "The values with spin–orbit coupling rest on a further run, with no atom moved. All the others leave it out. In our tests on six compounds, our DFT code and VASP differed by 0.01 eV per atom on average in the coupling's effect on the formation energy.", "The hull is built from a list of measured and predicted phases of these elements, in the same method. Most of those were relaxed by a learned potential and then loosely by DFT, which in a few left the potential's cell as it was.", "A label such as I1 counts that element's sites, in the structure's order.", "The formation energy is relative to bcc Rb, fcc Sr (ferromagnetic in r²SCAN+rVV10, unlike the real metal; the moments lower that metal by about 8 meV per Sr atom), hcp Mg and solid I₂.", "Our list of phases has no other structure of this formula, so none was compared.", "The gap of a halide in r²SCAN+rVV10 is typically 25 to 35% too narrow, by our tests.", "With spin–orbit coupling a gap in r²SCAN+rVV10 is usually too narrow, so it needn't be nearer the real one than the gap without."], "structure": {"cell": {"a": 10.349, "b": 13.877, "c": 11.232, "beta": 112.93}, "sites": [["Rb", "4e", 0, 0.359, 0.25], ["Sr", "4a", 0, 0, 0], ["Mg", "4e", 0, 0.6835, 0.25], ["I", "4e", 0, 0.1022, 0.25], ["I", "8f", 0.1335, 0.2097, 0.6293], ["I", "8f", 0.1747, 0.4295, 0.9494]], "relaxed_in": "r²SCAN+rVV10", "before_relaxation": {"source": "a calculated one from the Alexandria database", "space_group": "C2/c", "cell": {"a": 10.71, "b": 14.096, "c": 11.754, "beta": 114.28}, "sites": [["Rb", "4e", 0, 0.3512, 0.25], ["Sr", "4a", 0, 0, 0], ["Mg", "4e", 0, 0.6845, 0.25], ["I", "4e", 0, 0.0931, 0.25], ["I", "8f", 0.1252, 0.2102, 0.6289], ["I", "8f", 0.1769, 0.4332, 0.9355]]}}, "values": {"formation_energy_eV_per_atom": -1.57, "energy_above_hull_meV_per_atom": 64, "cohesive_energy_eV_per_atom": 3.05, "band_gap_eV": 4.26, "gap_is_direct": true, "least_direct_gap_eV": 4.26, "density_g_per_cm3": 3.72, "volume_Å3_per_atom": 46.43, "magnetic_order": "none", "formation_energy_with_spin_orbit_eV_per_atom": -1.553, "band_gap_with_spin_orbit_eV": 4.02, "least_direct_gap_with_spin_orbit_eV": 4.02, "dimensions_of_bonding": 3, "is_polar": false, "nearest_neighbours_Å": {"Mg–I": 2.72, "Sr–I": 3.15, "Rb–I": 3.56}, "neighbours": {"Rb": "9 I (5 at 3.56 to 3.71 and 4 at 4.45 to 4.52 Å)", "Sr": "6 I (2 at 3.15, 2 at 3.31 and 2 at 3.33 Å) [SrI₆ octahedron, angles 81 to 99°]", "Mg": "4 I (2 at 2.72 and 2 at 2.75 Å) [MgI₄ tetrahedron, angles 102 to 115°]", "I1": "2 Sr at 3.15 Å (126° apart) and 1 Rb at 3.56 Å", "I2": "1 Mg at 2.72 Å, 1 Sr at 3.31 Å and 2 Rb at 3.62 and 4.45 Å", "I3": "1 Mg at 2.75 Å, 1 Sr at 3.33 Å and 1 Rb at 3.71 Å"}, "lowest_mixture_of_other_formulas": [{"formula": "RbSr2I5", "space_group": "P2_1/c", "share_of_atoms": 0.5, "formation_energy_eV_per_atom": -1.914, "structure_is_from": "the Materials Project"}, {"formula": "RbMgI3", "space_group": "Pnma", "share_of_atoms": 0.312, "formation_energy_eV_per_atom": -1.433, "structure_is_from": "Alexandria"}, {"formula": "MgI2", "space_group": "P-3m1", "share_of_atoms": 0.188, "formation_energy_eV_per_atom": -1.223, "structure_is_from": "the Materials Project"}], "energy_above_that_mixture_meV_per_atom": 64}, "notes_on_the_results": {"notes": ["Through its 6 I, Sr shares corners with 2 Sr (Sr–I–Sr 126°) and 4 Mg. Through its 4 I, Mg shares corners with 4 Sr. That count leaves out Rb.", "No moments survive from a start with parallel spins.", "The band gap is direct, at Γ."], "on_the_method": {"known_error": "On compounds with a large volume per atom in our tests, it missed measured formation enthalpies by 0.06 eV per atom and volumes by 1.7% on average. Its competing phases and elements may have used any of our builds. Put on one zero, their energies agreed within 0.13 meV per atom in nine of ten, but about one magnetic run in fifty ended in another state."}}, "run_times": {"relaxation_and_ground_state": ["The learned potential PET-MAD, first guess at the structure, which DFT may not use (16 atoms): 13 s on 4 vCPUs (Intel Xeon).", "Our DFT code, r²SCAN+rVV10 single point (16 atoms, 16 k-points, spin-polarised): 8 s on 16 vCPUs (AMD EPYC).", "Our DFT code, r²SCAN+rVV10 single point (16 atoms, 12 k-points): 10 s on 4 vCPUs (AMD EPYC).", "Our DFT code, r²SCAN+rVV10 relaxation, 2 runs (16 atoms): 9 s (16 k-points, 6 steps) and 12 s (63 k-points, 2 steps) on 16 vCPUs (AMD EPYC).", "Our DFT code, r²SCAN+rVV10 single point with band energies (16 atoms, 16 k-points, bands at 56 k-points): 12 s on 16 vCPUs (AMD EPYC).", "Our DFT code, r²SCAN+rVV10 single point with band energies (16 atoms, 16 k-points, bands at 5 k-points): 11 s on 4 vCPUs (AMD EPYC).", "Our DFT code, r²SCAN+rVV10+SOC single point with band energies, 2 runs (16 atoms, 12 k-points): 16 s (bands at 12 k-points) and 23 s (with a search for the band edges over many further k-points) on 16 vCPUs.", "Together these used 24 vCPU-minutes."]}}